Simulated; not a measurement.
{"what": "Modifying a surface, as before an etch: O replaced by 2 Br, on bare monoclinic ZrO₂(-111)", "coverage": "1 exchange in the cell, which is 0.8 per nm², or 1/3 for each (1×1) cell of the unreconstructed face", "series": "The coverage changes, through 1, 2, 4, 7 and 9 in the cell.", "method": "Plane-wave PAW DFT in our DFT code, with a smooth cutoff centred on 570 eV, a Γ-centred 2×2 mesh, a dipole correction, and Gaussian smearing of 0.02 eV, extrapolated to zero. Slabs and gases were relaxed in r²SCAN+rVV10. RPBE, rev-vdW-DF2 and HSE06 are single points on the r²SCAN+rVV10 structures and lattice, and of those only rev-vdW-DF2 has dispersion. The cell keeps the untreated lattice, so a modified layer can be strained. Energies have no zero-point, thermal or spin–orbit terms, and none is a barrier. Each slab's energy had a search for lower electronic states, spin-polarised ones included (a lighter one in HSE06). Each gas is the lowest of a few shapes, in each functional's own lowest spin, which needn't be the measured ground state.", "starting_surface": "Zr₃₆O₇₂, over 133.1 Å². The slab was cut from the bulk crystal, with 3 trilayers, of which the lowest is held. Its back is bare and relaxed.", "search": "Basin hopping with short anneals, on the learned potentials PET-MAD-XS and PET-MAD-S (1.6), which have no spin, tried 6,016 structures, with the added atoms on the surface, in its bonds and beneath it. The lowest structures on like materials and with other added elements were also tried here, first on a learned potential. The surface's own atoms could move, but none was added or lost beyond the exchange, which fixes only the net composition. A structure didn't count if a molecule had come off, if two like added atoms had bonded, if one lay among the held atoms, or if it stood over 6 Å above the starting top. DFT calculated 14 of them and relaxed 5, with PET-MAD-S choosing the optimiser's steps. The lowest in this cell needn't be the real surface's form, nor one that it can reach.", "known_errors": "This surface's values haven't been checked against measurements. On elemental metals, r²SCAN+rVV10 overbound 14 measured adatoms by a mean 12% of their bonds (0.41 eV), and RPBE erred by 5%. Against nine measured enthalpies of reactions among main-group gases, the bare electronic energies were off by a mean 2% (0.16 eV) in r²SCAN+rVV10, 8% in RPBE, 5% in rev-vdW-DF2 and 2% in HSE06. Against four of tungsten's fluorides, which also lack spin–orbit coupling, r²SCAN+rVV10 overbound by a mean 7% (0.9 eV). Removal energies haven't been checked against measurements, and aren't etch rates. They can jump by several eV between coverages, with how well the hole heals. Of about 1,600 whose remaining atoms another calculation also reached, a fifth were over 10% lower with the rest in its lowest known form. RPBE's removal energies can be far below the others'. In one test each on Si, TiN and HfO₂, relaxing the slabs in RPBE at its own volume raised them by 1, 5 and 19% (up to 0.65 eV), which closed under a fifth of that difference. A second search, twice as hard and from another seed, ended over 0.05 eV a cell above or below the first in 3 of 78 plain overlayers, and in 33 of 76 rebuilt layers. Those 33 differed by a median 3% of the mean reaction energy (0.04 eV), and four by over 10%. On the same structures and one k-point, VASP differed from our DFT code by a mean 0.7% in both 173 reaction energies (0.01 eV) and 100 removal energies (0.03 eV).", "lowest_structure_in_r²SCAN+rVV10": "The added atoms lie on the surface, and break none of its back bonds.", "reaction_energies_eV (negative is downhill)": [{"reaction": "O(surface) + 2 HBr(g) → 2 Br(surface) + H₂O(g)", "mean_from_the_starting_surface": {"r²SCAN+rVV10": -2.54, "RPBE": -1.37, "rev-vdW-DF2": -2.17, "HSE06": -2.12}, "methods_on_its_sign": "they agree"}, {"reaction": "O(surface) + Br₂(g) → 2 Br(surface) + 1/2 O₂(g)", "mean_from_the_starting_surface": {"r²SCAN+rVV10": -1.1, "RPBE": 0.04, "rev-vdW-DF2": -0.63, "HSE06": -0.59}, "methods_on_its_sign": "they disagree, though the two with dispersion agree"}], "the_modified_layer": {"about": "All in r²SCAN+rVV10, as means over each group. For the surface's own atoms, two numbers are the values before and after the modification. Bonds are judged by distance. A back bond joins two of the starting surface's atoms, other than H and terminal groups, and counts as broken once it's 25% longer or another atom has gone into it. ICOHP (more negative for a stronger covalent bond, and not a bond energy) and the bond order ICOBI come from our DFT code's own, still provisional projection, and compare only between bonds of the same elements. Bader's charges are left out where their basins are in doubt. Löwdin's depend on the projection, and show only trends.", "added_atoms": [{"atoms": "2 Br, bonded to 2 Zr", "height_over_those_Å": 2.14, "Bader_charge_e": -0.67, "Löwdin_charge_e": -0.34, "Br–Zr": {"length_Å": 2.861, "range_Å": [2.73, 3.12], "ICOHP_eV": -2.4, "ICOBI": 0.43}}], "lowest_and_highest_added_atom_over_the_starting_top_Å": [0.88, 1.05], "mean_distance_to_the_nearest_like_added_atom_Å": {"Br": 4.34}, "the_surface's_atoms": [{"atoms": "2 Zr, bonded to 1 Br of the added atoms", "rise_Å": -0.03, "Bader_charge_e": [2.65, 2.62], "change_of_Löwdin_charge_e": -0.06, "back_bonds_an_atom": {"before": 6.5, "kept": 6.0, "lost_in_the_exchange": 0.5}, "kept_back_bonds": {"to": "O", "length_Å": [2.169, 2.154], "ICOHP_eV": [-3.97, -4.07], "ICOBI": [0.522, 0.537]}}, {"atoms": "1 Zr, bonded to 2 Br of the added atoms", "rise_Å": 0.0, "Bader_charge_e": [2.65, 2.62], "change_of_Löwdin_charge_e": -0.09, "back_bonds_an_atom": {"before": 6.0, "kept": 5.0, "lost_in_the_exchange": 1.0}, "kept_back_bonds": {"to": "O", "length_Å": [2.188, 2.133], "ICOHP_eV": [-3.92, -4.34], "ICOBI": [0.531, 0.591]}}], "broken_back_bonds_in_the_cell": 0}, "levels_eV": {"about": "The edges are the highest filled and lowest empty levels on the mesh, from the vacuum over the top face. The whole slab's are often states of its untreated back. They are a thin slab's, which may be surface states, and aren't the bulk's ionisation energy or electron affinity.", "edges": {"r²SCAN+rVV10": {"before": {"whole_slab": [-6.85, -2.73]}, "after": {"whole_slab": [-6.93, -3.2]}}, "HSE06": {"before": {"whole_slab": [-7.54, -2.34]}, "after": {"whole_slab": [-7.47, -2.81]}}}, "rise_of_the_vacuum_level_over_the_held_atoms'_potential": {"r²SCAN+rVV10": 0.45, "RPBE": 0.46, "rev-vdW-DF2": 0.41, "HSE06": 0.45}}, "other_structures": {"others_that_r²SCAN+rVV10_relaxed_to_within_0.01_to_0.2_eV_a_cell": 2, "some_with_other_sites_or_bonds (which needn't be the next lowest)": [{"r²SCAN+rVV10_energy_above_this_one_eV_a_cell": 0.05, "added_atoms": "1 Br bonded to 1 Zr; 1 Br bonded to 2 Zr. Broken bonds of the surface's own: 0."}, {"r²SCAN+rVV10_energy_above_this_one_eV_a_cell": 0.69, "added_atoms": "2 Br bonded to 2 Zr. Broken bonds of the surface's own: 1. New ones: 2."}]}, "structure": {"about": "Relaxed in r²SCAN+rVV10, in Cartesian Å, and without its 63 deepest atoms.", "cell": [[11.97, 0.0, 0.0], [-4.981, 11.115, 0.0], [0.0, 0.0, 28.0]], "added": ["Br -3.11 10.76 11.86", "Br 1.17 10.10 11.69"], "others": ["O 6.69 6.39 10.81", "O 0.29 2.64 10.80", "O -2.32 5.46 10.34", "O 4.00 9.14 10.31", "O 3.34 1.84 10.28", "O 3.93 5.40 10.24", "O 9.56 1.66 10.23", "O -1.54 8.99 10.05", "O 0.16 5.25 9.92", "Zr 5.18 7.27 9.92", "O 6.45 9.00 9.91", "Zr -0.68 11.04 9.91", "Zr -1.19 3.58 9.89", "O 5.75 1.49 9.83", "O 6.57 3.86 9.69", "O 0.97 7.61 9.66", "Zr -1.10 7.02 9.63", "Zr 4.54 3.34 9.62", "Zr 5.20 10.75 9.60", "Zr -3.60 9.50 9.48", "Zr 1.40 1.85 9.39", "Zr 7.78 5.55 9.37", "Zr 7.68 2.05 9.37", "Zr 2.05 5.77 9.37", "O 0.14 0.22 9.25", "Zr 2.24 9.16 9.22", "O -3.21 7.48 8.88", "O 8.11 0.04 8.85", "O 2.47 3.78 8.84", "O -2.36 11.07 8.67", "O 8.90 3.65 8.65", "O 3.29 7.36 8.61", "O 0.46 10.18 8.45", "O 6.07 6.51 8.31", "O -0.21 2.92 8.29", "O -1.08 6.65 7.66", "O 4.59 2.98 7.65", "O 5.16 10.28 7.64", "O -3.99 9.40 7.29", "O 7.30 1.99 7.29", "O 1.65 5.70 7.29", "O 8.11 5.60 7.08", "O 2.45 9.30 7.08", "O 1.78 1.89 7.06"]}, "run_times": ["r²SCAN+rVV10 relaxation of the starting surface in our DFT code, with other functionals' single points (108 atoms): 527 s on 16 vCPUs (AMD EPYC).", "r²SCAN+rVV10 relaxations of a gas in our DFT code, with other functionals' single points, 4 runs (2 to 3 atoms): 143 to 800 s each on 8 vCPUs (AMD EPYC).", "relaxations with the treatment undone, on the learned potential PET-MAD-S (1.6): 98 s on 16 vCPUs (Intel Xeon 6975P-C).", "HSE06 single points in our DFT code, from r²SCAN+rVV10's states, 2 runs (108 to 109 atoms): 48 to 49 s each on one H200.", "basin hopping on the learned potentials PET-MAD-XS and PET-MAD-S (1.6), 2 runs (109 atoms): 1,410 to 1,496 s each on 16 vCPUs (AMD EPYC, Intel Xeon).", "r²SCAN+rVV10 relaxations of a coverage's candidates in our DFT code, with other functionals' single points (109 atoms): 1,885 s on 16 vCPUs (AMD EPYC).", "relaxations with a learned potential, and not DFT, 2 runs (109 atoms): 1 s each on one shared H100.", "a look for atoms to remove, on the learned potential PET-MAD-S (1.6): 1 s on 16 vCPUs (AMD EPYC)."]}